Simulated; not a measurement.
{"formula": "Y6Fe2Au", "space_group": "Immm", "property": "orbital make-up of the electronic states", "method": {"name": "r²SCAN, with Löwdin's projections of the states", "program": "our DFT code", "known_error": "In our tests on 61 crystals, our DFT code and VASP agreed within 0.05 eV on a centre and 1 point on a share nine times in ten, but another choice of orbitals often changes a share by 10 to 60% of itself, and typically moves a centre by 0.1 eV, or by 0.3 for an early metal's d and 0.7 for a metal's p."}, "notes": ["Our DFT code projects the states on free atoms' orbitals, made orthogonal by Löwdin's method, and our own script averages over energy, so counts and shares are approximate.", "A shell's centre is the mean energy of the middle 80% of its filled states, over all its element's atoms, and its marks are the means around their 10% and 90% points. Its count includes its share of the bonds, so a formally empty shell has one too.", "Energies are from the Fermi level, and states are counted down to −12 eV, or −17 for Y 4d. A shell may have gaps between its marks, so its centre is a mean and needn't be a level. Weight in a distant band can pull a mark far out, and the centre too.", "Densities of states are of both spins, and are converged to about 5%, except beside narrow peaks and in dips. Those at the Fermi level are averaged over about 0.1 eV, so beside a steep edge they take in its tail.", "The rest of the states lies in shells that aren't named, such as most elements' outer s, or in no orbital, as between the atoms. Most metals' empty p shells aren't projected on, so their neighbours' counts and shares take in part of that weight.", "The d shell of Y is wide enough to take in part of the neighbours' states, so its weight in the filled states and at the Fermi level can be too high.", "These states are calculated without spin–orbit coupling, which would split Au 5d.", "The remaining notes are on the crystal's structure and ground state.", "r²SCAN puts the magnetic metals Cr, Fe and Co too low in energy beside many of their compounds, so one that has been made can seem unstable, most of all where that element is among its competing phases.", "r²SCAN can give a metal moments that are too large, or that the real one lacks, and can choose the wrong order."], "values": {"filled_shells": {"Y 4d": {"electrons_per_atom": 2.1, "centre_eV": -1.38, "lower_mark_eV": -3.7, "upper_mark_eV": -0.2}, "Fe 3d": {"electrons_per_atom": 6.8, "centre_eV": -2.21, "lower_mark_eV": -3.4, "upper_mark_eV": -0.7}, "Au 5d": {"electrons_per_atom": 9.5, "centre_eV": -4.8, "lower_mark_eV": -5.1, "upper_mark_eV": -4.3}}, "states_at_the_fermi_level_per_eV_per_atom": 0.85, "mean_states_per_eV_per_atom_in_ranges_from_the_fermi_level": {"−1.5 to 0 eV": 0.98, "−0.3 to 0 eV": 0.9, "0 to 0.3 eV": 0.84, "0 to 1.5 eV": 1.12}, "shares_at_the_fermi_level_percent": {"Y 4d": 66, "Fe 3d": 14, "Au 5d": 1, "the rest": 18}, "states_at_the_fermi_level_per_eV_per_atom_of_its_element": {"Y 4d": 0.85, "Fe 3d": 0.53, "Au 5d": 0.11}}, "structure": {"cell": {"a": 9.654, "b": 9.501, "c": 9.914}, "sites": [["Y", "8l", 0, 0.3042, 0.2448], ["Y", "8m", 0.2014, 0, 0.1806], ["Y", "8n", 0.2718, 0.319, 0], ["Fe", "4g", 0, 0.1219, 0], ["Fe", "4i", 0, 0, 0.3904], ["Au", "2b", 0, 0.5, 0.5], ["Au", "2d", 0.5, 0, 0.5]], "relaxed_in": "r²SCAN", "starting_structure": "a guess, made by putting other elements into a known structure and scaling its cell"}, "ground_state": {"method": "r²SCAN", "program": "our DFT code", "energy_above_hull_meV_per_atom": 90, "magnetic_order": "antiferromagnetic"}, "notes_on_the_results": {"notes": ["Within 1.5 eV of the Fermi level the density of states, per eV and atom and averaged over about 0.1 eV, is highest (1.63) at +1.35 eV. Within 1.5 eV of the Fermi level it is lowest (0.74) at −1.20 eV."]}, "run_times": {"this_property": ["Our DFT code, r²SCAN single point with density of states (36 atoms, 4×4×4 k-mesh, 7×7×7 k-mesh for the density of states, spin-polarised): 43 min on 16 vCPUs (Intel Xeon)."]}}